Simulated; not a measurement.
{"formula": "Ni6PtCu5", "space_group": "Immm", "property": "magnetic ground state among collinear orders", "method": {"name": "r²SCAN", "program": "dft", "known_error": "On metals of V to Ni other than oxides and halides in our tests, it told rightly whether a magnet has a net moment or is an antiferromagnet in 82 of 96, made strong magnets' net moments 14% too large on average, and gave moments to 13 of 22 that have no magnetic order. Its competing phases and elements may have used any of our builds. Put on one zero, their energies agreed within 0.13 meV per atom in nine of ten, but about one magnetic run in fifty ended in another state."}, "notes": ["The moments are spins alone, and a site's is that within a sphere whose radius is about 0.4 of its atom's shortest bond.", "A label such as Ni1 counts that element's sites, in the structure's order.", "The values with spin–orbit coupling rest on a further run, with no atom moved and the spins started along c. All the others leave it out.", "Moments that are too large can reverse the polarisation's sign, as they do in iron.", "In our tests r²SCAN made most magnetic metals' net moments too large, a few by over half. A weak moment can be several times too large, and even a large one may not be real."], "caution": "Some of these results are doubtful; see the notes after them.", "values": {"magnetic_order": "ferromagnetic", "kind_of_order_is_decided_in_this_method": true, "net_moment_μB_per_formula_unit": 3.18, "magnetisation_T": 0.27, "site_moments_μB": {"Ni1": 0.54, "Ni2": 0.5, "Pt": 0.25}, "spin_polarisation_at_fermi_level_percent": -60, "with_spin_orbit": {"sizes_of_spin_moments_μB": {"Ni": 0.5, "Pt": 0.24}, "net_spin_moment_μB_per_formula_unit": 3.11}, "without_it_on_the_same_k_points": {"sizes_of_spin_moments_μB": {"Ni": 0.53, "Pt": 0.25}, "net_spin_moment_μB_per_formula_unit": 3.26}, "list_of_orders": [{"order": "parallel spins", "energy_meV_per_magnetic_atom": 0}, {"order": "spins opposed in all of the Ni2–Ni2 pairs at 2.49 Å, none of the Ni1–Ni1 pairs at 3.51 Å and none at 3.55 Å", "energy_meV_per_magnetic_atom": 6.8}, {"order": "spins opposed in all of the Ni2–Ni2 pairs at 2.49 Å, none of the Ni1–Ni1 pairs at 3.51 Å and none at 3.55 Å (0.3 to 0.6 μB on Ni)", "energy_meV_per_magnetic_atom": 6.8}]}, "structure": {"cell": {"a": 3.552, "b": 7.152, "c": 10.672}, "sites": [["Ni", "4g", 0, 0.2548, 0], ["Ni", "8l", 0, 0.2482, 0.3317], ["Pt", "2b", 0, 0.5, 0.5], ["Cu", "2c", 0.5, 0.5, 0], ["Cu", "4i", 0, 0, 0.1721], ["Cu", "4j", 0.5, 0, 0.3344]], "relaxed_in": "r²SCAN", "starting_structure": "a calculated one from the Alexandria database"}, "ground_state": {"method": "r²SCAN", "program": "dft", "energy_above_hull_meV_per_atom": 85}, "notes_on_the_results": {"notes": ["By their coarse meshes of k-points, the list's energies can be several meV off.", "The polarisation is averaged over about 0.1 eV, and is negative since it favours the minority spin.", "This is the lowest state found from 16 collinear starts. The list's distances and energies, per Ni, are from rougher runs with fewer k-points, on the structure relaxed from parallel spins. With the two compared states relaxed and with the full k-points, the best other state lies 10.2 meV per Ni higher. The list leaves out further states, from +15.1 up."]}}